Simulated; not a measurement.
{"series": "CH3C(CH)CHC(CH3)CH2O* + O* → CH3C(C)CHC(CH3)CH2O* + OH*, on the clean faces of conductors", "what_changes": "the face", "about": "These values are gathered from the members' own records, and the series may have further members that aren't given here. A pair of members is compared in the methods that have both. The methods disagree on it if two put it in opposite orders, each by more than any stated margin, and it's otherwise too close to tell if one is within that margin. Signs are counted likewise. A percentage is null where the mean size is within the margin. Agreement between methods doesn't show that they're right.", "quantities": [{"quantity": "the reaction's energy, in eV", "methods_and_checks": ["Plane-wave PAW DFT. rev-vdW-DF2 made the structures and vibrations, from starts that learned potentials proposed, and r²SCAN+rVV10, optB88-vdW and RPBE are single points on those structures. optB88-vdW is close kin to rev-vdW-DF2, so their agreement shows little, and RPBE has no dispersion, so it binds large fragments too weakly. A star marks what is adsorbed. Each fragment is alone in its cell on a clean face, where a film that grows is crowded and rough. Energies are electronic, with no zero-point energy unless they say so. Against 9 binding energies of H, O and small molecules on Ru, Rh and Ir, derived from measurements, the mean absolute error was 0.33 eV (29% of the mean size) in rev-vdW-DF2, 0.49 (43%) in r²SCAN+rVV10, 0.33 (29%) in optB88-vdW and 0.29 (25%) in RPBE. In rev-vdW-DF2, all of them were too strong. RPBE's error is mostly that of NH₃ and two alkanes, which it binds too weakly or not at all. In rev-vdW-DF2, 7 differences between them of over 0.2 eV (0.61 on average) were 25% off, and 100% had the right sign. So rev-vdW-DF2 missed our pass mark (0.2 eV and 25%, with differences under 50% off and 85% right in sign). Trends between faces are barely tested. No measured case had a halogen, a precursor or a large ligand, or was on Mo or a compound."], "members": [{"member": "Ru(0001)", "rev-vdW-DF2": 0.34, "r²SCAN+rVV10": 0.37, "optB88-vdW": 0.34, "RPBE": 0.29}, {"member": "Ru(10-11)", "rev-vdW-DF2": 0.09, "r²SCAN+rVV10": 0.04, "optB88-vdW": 0.11, "RPBE": 0.15}], "agreement": {"margin": 0.05, "all methods but RPBE": {"on_each_member's_sign": {"agree": 1, "disagree": 0, "too_close_to_tell": 1}, "on_each_pair's_order": {"agree": 1, "disagree": 0}}, "all methods": {"on_each_member's_sign": {"agree": 1, "disagree": 0, "too_close_to_tell": 1}, "on_each_pair's_order": {"agree": 1, "disagree": 0}}, "r²SCAN+rVV10 against rev-vdW-DF2": {"on_each_member's_sign": {"agree": 1, "disagree": 0, "too_close_to_tell": 1}, "on_each_pair's_order": {"agree": 1, "disagree": 0}, "mean_difference": -0.01, "mean_absolute_difference_as_percent_of_the_mean_size": 18.6, "mean_absolute_difference_in_changes_between_members_as_percent_of_their_mean_size": 32.0}, "optB88-vdW against rev-vdW-DF2": {"on_each_member's_sign": {"agree": 2, "disagree": 0}, "on_each_pair's_order": {"agree": 1, "disagree": 0}, "mean_difference": 0.01, "mean_absolute_difference_as_percent_of_the_mean_size": 4.7, "mean_absolute_difference_in_changes_between_members_as_percent_of_their_mean_size": 8.0}, "RPBE against rev-vdW-DF2": {"on_each_member's_sign": {"agree": 2, "disagree": 0}, "on_each_pair's_order": {"agree": 1, "disagree": 0}, "mean_difference": 0.005, "mean_absolute_difference_as_percent_of_the_mean_size": 25.6, "mean_absolute_difference_in_changes_between_members_as_percent_of_their_mean_size": 44.0}}}, {"quantity": "the barrier, as the rise from the reactants to the highest of them, the top and the products, in eV", "methods_and_checks": ["Plane-wave PAW DFT. rev-vdW-DF2 made the structures and vibrations, from starts that learned potentials proposed, and r²SCAN+rVV10, optB88-vdW and RPBE are single points on those structures. optB88-vdW is close kin to rev-vdW-DF2, so their agreement shows little, and RPBE has no dispersion, so it binds large fragments too weakly. A star marks what is adsorbed. Each fragment is alone in its cell on a clean face, where a film that grows is crowded and rough. Energies are electronic, with no zero-point energy unless they say so. Against 15 barriers of small molecules on Ru, Rh, Ir and NiAl, derived from measurements (three are those of functionals that match molecular beams, one of them RPBE), the mean absolute error was 0.41 eV (46% of the mean size) in rev-vdW-DF2, 0.50 (55%) in r²SCAN+rVV10, 0.35 (39%) in optB88-vdW and 0.16 (18%) in RPBE. On average rev-vdW-DF2 put the 7 from the gas 0.56 eV (77%) too low, the 5 splittings on the surface 0.29 eV (31%) too low and the 3 recombinations 0.28 eV (22%) too high. In rev-vdW-DF2, 29 differences between them of over 0.2 eV (0.87 on average) were 58% off, and 86% had the right sign. So rev-vdW-DF2 missed our pass mark (0.2 eV and 25%, with differences under 50% off and 85% right in sign). RPBE met it. Trends between faces are barely tested. No measured case had a halogen, a precursor or a large ligand, or was on Mo or a silicide."], "members": [{"member": "Ru(0001)", "rev-vdW-DF2": 1.43, "r²SCAN+rVV10": 1.56, "optB88-vdW": 1.46, "RPBE": 1.42}, {"member": "Ru(10-11)", "rev-vdW-DF2": 1.34, "r²SCAN+rVV10": 1.48, "optB88-vdW": 1.31, "RPBE": 1.26}], "agreement": {"margin": 0.05, "all methods but RPBE": {"on_each_member's_sign": {"agree": 2, "disagree": 0}, "on_each_pair's_order": {"agree": 1, "disagree": 0}}, "all methods": {"on_each_member's_sign": {"agree": 2, "disagree": 0}, "on_each_pair's_order": {"agree": 1, "disagree": 0}}, "r²SCAN+rVV10 against rev-vdW-DF2": {"on_each_member's_sign": {"agree": 2, "disagree": 0}, "on_each_pair's_order": {"agree": 1, "disagree": 0}, "mean_difference": 0.135, "mean_absolute_difference_as_percent_of_the_mean_size": 9.7, "mean_absolute_difference_in_changes_between_members_as_percent_of_their_mean_size": 11.1}, "optB88-vdW against rev-vdW-DF2": {"on_each_member's_sign": {"agree": 2, "disagree": 0}, "on_each_pair's_order": {"agree": 1, "disagree": 0}, "mean_difference": 0.0, "mean_absolute_difference_as_percent_of_the_mean_size": 2.2, "mean_absolute_difference_in_changes_between_members_as_percent_of_their_mean_size": 66.7}, "RPBE against rev-vdW-DF2": {"on_each_member's_sign": {"agree": 2, "disagree": 0}, "on_each_pair's_order": {"agree": 1, "disagree": 0}, "mean_difference": -0.045, "mean_absolute_difference_as_percent_of_the_mean_size": 3.2, "mean_absolute_difference_in_changes_between_members_as_percent_of_their_mean_size": 77.8}}}]}